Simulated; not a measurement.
{"formula": "LaMgAg4In2", "space_group": "R-3m", "property": "relaxed structure and formation energy", "method": {"name": "r²SCAN", "program": "dft", "known_error": "On alloys and other crystals with few anions or none in our tests, it missed measured formation enthalpies by 0.05 eV per atom and volumes by 1.5% on average. Its competing phases and elements may have used any of our builds. Put on one zero, their energies agreed within 0.13 meV per atom in nine of ten, but about one magnetic run in fifty ended in another state."}, "notes": ["A learned potential took the relaxation's first steps, and DFT finished it. No distortion of lower symmetry was looked for, except any that an order of spins or orbitals brings, so the crystal may be unstable against one.", "The hull is built from a list of measured and predicted phases of these elements, in the same method. Most of those were relaxed by a learned potential and then loosely by DFT, which in a few left the potential's cell as it was.", "In our tests the cohesive energies of 22 transition metals missed by 0.4 eV per atom on average, and a compound carries its elements' errors in proportion.", "The states at the Fermi level are averaged over about 0.1 eV.", "A label such as Ag1 counts that element's sites, in the structure's order.", "The formation energy is relative to double hcp La, hcp Mg, fcc Ag and tetragonal In.", "Our list of phases has no other structure of this formula, so none was compared."], "values": {"formation_energy_eV_per_atom": -0.261, "energy_above_hull_meV_per_atom": 63, "cohesive_energy_eV_per_atom": 3.0, "band_gap_eV": 0.0, "states_at_fermi_level_per_eV_per_atom": 0.47, "unenhanced_sommerfeld_coefficient_mJ_per_K2_per_mol_of_atoms": 1.11, "density_g_per_cm3": 7.89, "volume_Å3_per_atom": 21.68, "magnetic_order": "none", "dimensions_of_bonding": 3, "is_polar": false, "nearest_neighbours_Å": {"Mg–Ag": 2.73, "Ag–In": 2.79, "La–Ag": 3.25}, "neighbours": {"La": "8 Ag (6 at 3.25 and 2 at 3.64 Å) and 6 In at 3.60 Å", "Mg": "8 Ag (2 at 2.73 and 6 at 2.86 Å) [cube]", "Ag1": "3 Mg at 2.86 Å, 4 In (1 at 3.00 and 3 at 3.01 Å), 6 Ag (3 at 3.22 and 3 at 3.31 Å) and 1 La at 3.64 Å", "Ag2": "1 Mg at 2.73 Å, 3 In at 2.79 Å, 3 La at 3.25 Å and 3 Ag at 3.31 Å", "In": "7 Ag (3 at 2.79, 1 at 3.00 and 3 at 3.01 Å), 3 Mg at 3.46 Å and 3 La at 3.60 Å"}, "lowest_mixture_of_other_formulas": [{"formula": "MgAg3", "space_group": "Cmcm", "share_of_atoms": 0.5, "formation_energy_eV_per_atom": -0.13, "structure_is_by_analogy": true}, {"formula": "La3Ag4In7", "space_group": "C2/m", "share_of_atoms": 0.35, "formation_energy_eV_per_atom": -0.469, "structure_is_from": "Alexandria"}, {"formula": "La2AgIn3", "space_group": "P3m1", "share_of_atoms": 0.15, "formation_energy_eV_per_atom": -0.631, "structure_is_from": "our own calculations"}], "energy_above_that_mixture_meV_per_atom": 63}, "structure": {"cell": {"a": 4.715, "c": 27.019}, "sites": [["La", "3a", 0, 0, 0], ["Mg", "3b", 0, 0, 0.5], ["Ag", "6c", 0, 0, 0.1348], ["Ag", "6c", 0, 0, 0.3988], ["In", "6c", 0, 0, 0.246]], "relaxed_in": "r²SCAN", "before_relaxation": {"source": "a calculated one from the Alexandria database", "space_group": "R-3m", "cell": {"a": 4.782, "c": 26.763}, "sites": [["La", "3a", 0, 0, 0], ["Mg", "3b", 0, 0, 0.5], ["Ag", "6c", 0, 0, 0.1347], ["Ag", "6c", 0, 0, 0.3967], ["In", "6c", 0, 0, 0.2478]]}}, "notes_on_the_results": {"notes": ["No lower state came from starting with parallel or opposed spins."]}, "run_times": {"relaxation_and_ground_state": ["The learned potential PET-MAD, first guess at the structure, which DFT may not use (8 atoms): 12 s on 4 vCPUs (AMD EPYC).", "r²SCAN single point, 7 runs (8 atoms): from 7 s (256 k-points, light settings) to 18 s (578 k-points) on 4 vCPUs (AMD EPYC), summing to 87 s.", "r²SCAN single point, 3 runs (16 atoms, spin-polarised, light settings): from 11 s (121 k-points) to 21 s (128 k-points) on 16 vCPUs (AMD EPYC), summing to 50 s.", "r²SCAN relaxation, 2 runs (8 atoms, 5 steps): 10 s (256 k-points) and 13 s (578 k-points) on 16 vCPUs (AMD EPYC).", "r²SCAN single point with band energies (8 atoms, 338 k-points, bands at 154 k-points): 9 s on 16 vCPUs (AMD EPYC).", "Together these used 28 vCPU-minutes."]}}